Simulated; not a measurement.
{"formula": "Rb2TeBr6", "space_group": "I4/m", "property": "Seebeck coefficient against doping and temperature", "of": {"carriers": "holes"}, "method": {"name": "Boltzmann equation at a constant relaxation time, on HSE06's bands with spin–orbit coupling, as our own script fitted them to its levels and r²SCAN's", "program": "The DFT code and BoltzTraP2 26.3.1", "known_error": "In our only tests with gaps over 1 eV in r²SCAN, on three oxides and TiCoSb, whose gaps reach 2.2 eV, it fell short of all 14 measured coefficients, typically by a third."}, "notes": ["BoltzTraP2 interpolated the bands from 280 k-points that symmetry leaves distinct, and misses further points near the edges by about 1 meV.", "Each mass is that of one parabolic band with as many holes and the same conductivity or Seebeck coefficient.", "The values without an axis are for grains of all orientations side by side.", "While one sign of carrier conducts, the coefficient depends on how the relaxation time changes with energy, and not on its length. The second set of values has scattering in proportion to the density of states, which in doped crystals missed measurements by more, nearly always falling short, and sometimes had the wrong sign.", "The highest power factor is sought among the dopings of 10¹⁷ to 10²¹ per cm³ that give the coefficient the carriers' own sign, and leave the Fermi level within 0.5 eV of the gap.", "Doping only moves the Fermi level in the static crystal's bands, which is crude at 10²¹ per cm³. Phonon drag and polarons are left out, and whether the crystal can be so doped or so heated isn't calculated.", "The remaining notes are on the crystal's structure and ground state.", "The gap of a halide in r²SCAN+rVV10 is typically 25 to 35% too narrow, by our tests."], "structure": {"cell": {"a": 7.484, "c": 10.95}, "sites": [["Rb", "4d", 0, 0.5, 0.25], ["Te", "2a", 0, 0, 0], ["Br", "4e", 0, 0, 0.248], ["Br", "8h", 0.2205, 0.287, 0]], "relaxed_in": "r²SCAN+rVV10", "starting_structure": "a calculated one from the Materials Project"}, "values": {"net_doping_per_cm3": [1e+18, 1e+19, 1e+20, 1e+21], "seebeck_coefficient_microvolt_per_K": {"300 K": [679, 481, 283, 92], "600 K": [729, 531, 332, 130], "900 K": [748, 550, 351, 145]}, "seebeck_coefficient_with_scattering_by_density_of_states_microvolt_per_K": {"300 K": [659, 461, 267, 98], "600 K": [732, 534, 336, 142], "900 K": [762, 564, 365, 165]}, "seebeck_coefficient_by_axis_microvolt_per_K": {"a": {"300 K": [666, 467, 270, 83], "600 K": [719, 521, 322, 122], "900 K": [741, 543, 344, 140]}, "c": {"300 K": [757, 558, 354, 119], "600 K": [763, 564, 364, 148], "900 K": [769, 570, 371, 160]}}, "conductivity_over_relaxation_time_1e18_per_ohm_m_s": {"300 K": [0.017, 0.17, 1.7, 15], "600 K": [0.015, 0.15, 1.5, 13], "900 K": [0.013, 0.13, 1.3, 12]}, "conductivity_over_relaxation_time_by_axis_1e18_per_ohm_m_s": {"a": {"300 K": [0.021, 0.21, 2.1, 17], "600 K": [0.017, 0.17, 1.7, 15], "900 K": [0.015, 0.14, 1.4, 13]}, "c": {"300 K": [0.0075, 0.075, 0.8, 11], "600 K": [0.01, 0.1, 1.0, 11], "900 K": [0.01, 0.1, 1.0, 10]}}, "fermi_level_below_the_valence_band_top_eV": {"300 K": [-0.15, -0.09, -0.02, 0.07], "600 K": [-0.34, -0.22, -0.1, 0.05], "900 K": [-0.54, -0.36, -0.18, 0.03]}, "conductivity_mass_in_electron_masses": {"300 K": [1.7, 1.7, 1.7, 1.9], "600 K": [1.9, 1.9, 1.9, 2.1], "900 K": [2.2, 2.2, 2.2, 2.4]}, "seebeck_mass_in_electron_masses": {"300 K": [4.2, 4.2, 4.1, 3.3], "600 K": [3.1, 3.1, 3.0, 2.5], "900 K": [2.4, 2.4, 2.4, 1.9]}, "highest_power_factor_over_relaxation_time_1e10_W_per_m_K2_s": {"300 K": 18, "600 K": 26, "900 K": 28}, "doping_at_that_power_factor_per_cm3": {"300 K": 4e+20, "600 K": 5e+20, "900 K": 6e+20}, "seebeck_coefficient_at_that_power_factor_microvolt_per_K": {"300 K": 170, "600 K": 188, "900 K": 195}, "gap_of_these_bands_eV": 2.44}, "ground_state": {"method": "r²SCAN+rVV10", "program": "dft", "energy_above_hull_meV_per_atom": 0, "magnetic_order": "none"}, "notes_on_the_results": {"notes": ["The bands are r²SCAN's, corrected by a fit to HSE06's own levels at 50 k-points. Near the edges the fit misses a point that is left out of it by about 1 meV, on average.", "The bands have a gap of 2.44 eV, against a gap of 2.06 eV in r²SCAN with spin–orbit coupling.", "Within 0.3 eV of their top, the valence bands have maxima at the zone-boundary point k = (0.5, 0.5, 0.5) (one valley). Here k is in the reciprocal axes of the conventional cell. Valleys with a barrier of under 15 meV between them count as one."]}, "run_times": {"this_property": ["r²SCAN single point, 2 runs (9 atoms): 5 s (3×3×3 k-mesh) and 8 s (5×5×5 k-mesh) on 4 vCPUs (AMD EPYC).", "r²SCAN single point with band energies, 2 runs (9 atoms, 3×3×3 k-mesh): 11 s (bands at 45 k-points) and 12 s (bands at 55 k-points) on 4 vCPUs (AMD EPYC).", "r²SCAN+SOC single point with band energies, 4 runs (9 atoms, 3×3×3 k-mesh): from 9 s (bands at 21 k-points) to 51 s (bands at 121 k-points) on 16 vCPUs, summing to 1.7 min.", "r²SCAN+SOC single point with band energies (9 atoms, 3×3×3 k-mesh, bands at 5 k-points): 15 s on 4 vCPUs (Intel Xeon).", "Gaussian-process model of a hybrid's correction to the bands, 3 runs: 1 to 2 s each on 4 vCPUs (AMD EPYC), summing to 4 s.", "HSE06+SOC single point with band energies, 2 runs (9 atoms, 16 k-points, light settings): 67 s (bands at 25 k-points) and 70 s (bands at 20 k-points) on 16 vCPUs (AMD EPYC).", "BoltzTraP2, band interpolation and Boltzmann transport (9 atoms, 8 bands, 280 irreducible k-points): 4 s on 4 vCPUs (AMD EPYC).", "BoltzTraP2, band interpolation and search for valleys (9 atoms, 8 bands, 280 irreducible k-points): 2 s on 4 vCPUs (AMD EPYC).", "Together these used 68 vCPU-minutes."]}}